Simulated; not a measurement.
{"formula": "Y2CoPt3Ge4", "space_group": "P-4m2", "property": "electric field gradients and quadrupole couplings", "method": {"name": "r²SCAN", "program": "our DFT code", "known_error": "In our tests on 74 crystals, none a known magnet or with a U, 83 quadrupole couplings lay typically 10% from the measured ones, but small ones can be far off, and in four salts with nearly degenerate d orbitals Fe's Mössbauer splittings were mostly 1.6 to 3 times too large."}, "notes": ["The gradients are for atoms at rest. Vzz is the tensor's principal value of largest size. A coupling is the size of eQVzz/h, for the isotope's tabulated quadrupole moment Q (Stone, IAEA, INDC(NDS)-0833, 2021). A site's number counts its element's sites in the structure's order. The gradients are calculated with harder PAW data than usual, which can change the gradients at elements other than Pt by about a tenth.", "Spin–orbit coupling is left out, which can move the gradients at and beside Pt. In our tests it moved some heavy elements' by next to nothing, and Bi's in Bi₂Se₃ by over half.", "The gradients are those of the magnetic state, whose order, uneven filling of the orbitals or slight distortion can give a site a gradient or an asymmetry that the structure's symmetry forbids. Where it makes a site's atoms differ, the largest is given. An NQR line leaves out the hyperfine field of that order, which would split it.", "The remaining notes are on the crystal's structure and ground state.", "r²SCAN puts the magnetic metals Cr, Fe and Co too low in energy beside many of their compounds, so one that has been made can seem unstable, most of all where that element is among its competing phases.", "r²SCAN can give a metal moments that are too large, or that the real one lacks, and can choose the wrong order."], "caution": "Some of these results are doubtful; see the notes after them.", "structure": {"cell": {"a": 4.168, "c": 10.313}, "sites": [["Y", "2g", 0, 0.5, 0.2394], ["Co", "1a", 0, 0, 0], ["Pt", "1b", 0.5, 0.5, 0], ["Pt", "2g", 0, 0.5, 0.6352], ["Ge", "1c", 0.5, 0.5, 0.5], ["Ge", "1d", 0, 0, 0.5], ["Ge", "2g", 0, 0.5, 0.8727]], "relaxed_in": "r²SCAN", "starting_structure": "a calculated one from the Alexandria database"}, "values": {"sites": {"Y": {"Vzz_1e21_V_per_m2": 2.88, "asymmetry": 0.08}, "Co": {"Vzz_1e21_V_per_m2": -1.91, "asymmetry": 0.0, "isotope": "59Co", "quadrupole_coupling_size_MHz": 19.4, "highest_NQR_line_MHz": 4.16}, "Ge1": {"Vzz_1e21_V_per_m2": -6.14, "asymmetry": 0.0, "isotope": "73Ge", "quadrupole_coupling_size_MHz": 29.1, "highest_NQR_line_MHz": 4.85}, "Ge2": {"Vzz_1e21_V_per_m2": -6.35, "asymmetry": 0.0, "isotope": "73Ge", "quadrupole_coupling_size_MHz": 30.1, "highest_NQR_line_MHz": 5.01}, "Ge3": {"Vzz_1e21_V_per_m2": 0.59, "asymmetry": 0.03, "isotope": "73Ge", "quadrupole_coupling_size_MHz": 2.81, "highest_NQR_line_MHz": 0.467}}}, "ground_state": {"method": "r²SCAN", "program": "our DFT code", "energy_above_hull_meV_per_atom": 13, "magnetic_order": "antiferromagnetic"}, "notes_on_the_results": {"notes": ["At Pt1, a coarser mesh of k-points changes the gradient by 17%.", "By Löwdin's projections, Pt1's d orbitals hold 8.99 electrons, and dxy + dx²−y² − (dxz + dyz)/2 − dz² is −0.05, with z along the axis of Vzz; Pt2's d orbitals hold 8.98 electrons, and dxy + dx²−y² − (dxz + dyz)/2 − dz² is −0.02, with z along the axis of Vzz. These counts move charge from anions to cations, so they compare only between sites with like neighbours, and to about 0.03 electron. A positive imbalance makes Vzz more positive, but uneven p orbitals, which aren't counted, often outweigh it.", "The gradient at Pt1 and Pt2 is what is left of large parts that cancel. In our repeats of gradients over 0.3 × 10²¹ V/m² that passed our other checks, our DFT code's and VASP's sizes differed by over a quarter at 3 of 36 sites of Pd and 12 of 55 of Pt.", "At Y, Co, Ge1, Ge2 and Ge3, a coarser mesh of k-points may change the gradient by up to a quarter, or by 0.04 × 10²¹ V/m² where it is small."]}, "run_times": {"this_property": ["Our DFT code, r²SCAN single point with electric field gradients, 2 runs (20 atoms, spin-polarised, 800 eV cutoff): 2.2 min (294 k-points) and 3.2 min (512 k-points) on 16 vCPUs (AMD EPYC).", "Our DFT code, r²SCAN single point (20 atoms, 294 k-points, spin-polarised): 2.3 min on 16 vCPUs (AMD EPYC).", "Together these used 2.1 vCPU-hours."]}}